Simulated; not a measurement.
{"molecule": "HfH4", "what": "The cross section and rate for the ionisation of hafnium tetrahydride by electrons, with its polarisability, in the gas", "formula": "H4Hf", "about": "Each species is calculated as one molecule in vacuum, in its lowest form found. Molecules are chosen to fill series, and some have never been made.", "series": ["The ions of MH4, in the gas", "The ions of HfH3X, in the gas", "The ions of HfX4, in the gas", "The ions of HfCp₄₋ₙHₙ, in the gas", "The ions of HfHₙ, in the gas", "The ions of HfH₄₋ₙ(vinyl)ₙ, in the gas", "The ions of HfH₄₋ₙFₙ, in the gas", "The ions of HfH₄₋ₙClₙ, in the gas", "The ions of HfH₄₋ₙ(NHMe)ₙ, in the gas", "The ions of HfH₄₋ₙ(NMe2)ₙ, in the gas", "The ions of HfH₄₋ₙ(SH)ₙ, in the gas"], "method": {"structure": "The lowest form found of the neutral, a singlet, from starts that the learned potential OrbMol-v2 proposed. It was relaxed in ωB97X-D3(BJ), in PySCF.", "cross_section": "The binary-encounter-Bethe (BEB) model of Kim and Rudd (Phys. Rev. A 50, 3954), a formula with no fitted constant, on the binding and kinetic energies of Hartree–Fock orbitals from PySCF 2.15.1. Those are in def2-TZVP. The level with the largest share (100%) of the orbital that ωB97X-D3(BJ)'s ion lacks is moved to ωB97M-V's vertical ionisation energy, as is any that lies above that, and the others keep Hartree–Fock's energies, which are often too deep. The rates depend strongly on those levels, so they're rougher than the peak. It's the total over all the ions that a collision gives, but leaves out excitation followed by autoionisation. Orbitals of like energies are listed together. Atoms beyond Ne have that basis uncontracted, and SBKJC core potentials, after Huo and Kim (Chem. Phys. Lett. 319, 576). Ionisation from those cores is left out.", "on_G₀W₀'s_levels": "The same sum, on ωB97X-D3(BJ)'s orbitals in that basis, with their binding energies from PySCF's G₀W₀ (density-fitted, by analytic continuation), and with no level moved. Each estimates a band of the photoelectron spectrum, without spin–orbit coupling, though beyond about 20 eV a real band often breaks up into satellites. Levels that DFT puts deeper than 40 eV only keep DFT's energies, and are marked so. A level's make-up is Löwdin's, in the free atoms' orbitals.", "dipole_and_polarisability": "ωB97M-V without its VV10 term, in PySCF, with all electrons in x2c-TZVPPall and diffuse functions. The polarisability is the electronic part alone, from the dipole in small static fields."}, "checks_against_measurements": ["On 1 measured peak cross section of a transition metal's compound, BEB on Hartree–Fock's levels is off by 0.30 Å² (2.0%), but that is too few to judge. BEB on G₀W₀'s levels is off by 9.7%.", "The rates, and the cross sections away from the peak, aren't checked.", "On 23 measured first photoelectron bands of transition metals' compounds (mostly closed shells), G₀W₀ is off by a mean of 0.25 eV (2.6%) and at most 0.7 eV, which passes the limit of 5% that was set beforehand. Their deeper levels aren't checked.", "On 16 measured polarisabilities (of hydrides, halides, three metallocenes and OsO4), ωB97M-V is off by a mean of 0.31 Å³ (3.6%), which passes the limit of 6% that was set beforehand, as do its trends. It had no case like this one, so this counts as unchecked."], "vertical_ionisation_energy_eV": {"ωB97M-V": 11.0, "PBE0-D3(BJ)": 10.69, "r²SCAN-D4": 10.56, "B2GP-PLYP-D3(BJ)": 11.01, "CCSD(T)": 11.13}, "Hartree–Fock_orbitals_[binding_eV,kinetic_eV,electrons]": [[11.8, 18.4, 6, "moved to the ionisation energy"], [13.3, 12.7, 2], [45.8, 43.7, 6], [82.6, 33.2, 2]], "BEB_cross_section_Å²": {"12 eV": 0.415, "15 eV": 1.82, "20 eV": 3.81, "30 eV": 5.87, "50 eV": 6.89, "70 eV": 6.86, "100 eV": 6.37, "200 eV": 4.77, "500 eV": 2.69, "1000 eV": 1.61}, "its_peak": {"eV": 58, "Å²": 6.94}, "BEB_rate_coefficient_for_Maxwellian_electrons_m³_per_s": {"kT = 2 eV": {"value": 2.5e-16, "with_the_methods'_highest_and_lowest_ionisation_energies": [2.3e-16, 3.3e-16]}, "kT = 3 eV": {"value": 2.1e-15, "with_the_methods'_highest_and_lowest_ionisation_energies": [2e-15, 2.6e-15]}, "kT = 5 eV": {"value": 1.3e-14, "with_the_methods'_highest_and_lowest_ionisation_energies": [1.3e-14, 1.5e-14]}, "kT = 10 eV": {"value": 6.1e-14, "with_the_methods'_highest_and_lowest_ionisation_energies": [5.9e-14, 6.7e-14]}}, "on_G₀W₀'s_levels": {"G₀W₀_levels_[binding_eV,kinetic_eV,electrons,make-up]": [[11.2, 19.4, 6, "66% H 1s, 29% Hf 5d"], [12.7, 12.8, 2, "58% H 1s, 40% Hf 6s"], [41.8, 43.6, 6, "98% Hf 5p", "DFT's"], [74.2, 33.7, 2, "98% Hf 5s", "DFT's"]], "BEB_cross_section_Å²": {"12 eV": 0.323, "15 eV": 1.75, "20 eV": 3.72, "30 eV": 5.77, "50 eV": 6.85, "70 eV": 6.86, "100 eV": 6.4, "200 eV": 4.82, "500 eV": 2.73, "1000 eV": 1.63}, "its_peak": {"eV": 60, "Å²": 6.92}, "BEB_rate_coefficient_for_Maxwellian_electrons_m³_per_s": {"kT = 2 eV": 2.3e-16, "kT = 3 eV": 2e-15, "kT = 5 eV": 1.3e-14, "kT = 10 eV": 5.9e-14}, "agreement": "Its first level, at 11.17 eV, is 1% above ωB97M-V's vertical ionisation energy. Its peak is within 1% of that on Hartree–Fock's levels, and its rate at kT = 3 eV is 5% below theirs."}, "in_ωB97M-V": {"dipole_moment_D": 0.0, "mean_polarisability_Å³": 7.09}, "atoms_in_ωB97X-D3(BJ)_Å": "Hf 0.000 0.000 0.000; H 0.449 -1.793 0.049; H 0.054 0.601 -1.748; H 1.202 0.966 1.022; H -1.706 0.228 0.677", "run_times": ["ωB97X-D3(BJ) relaxations of a neutral species, with its vibrations, and its single points in four functionals and with spin–orbit coupling, and its ions at that structure, its Hartree–Fock orbitals and its dipole in small fields, in PySCF (5 atoms): 189 s on 4 vCPUs (AMD EPYC).", "ωB97X-D3(BJ) single points of a neutral and its cation, with the neutral's Hartree–Fock orbitals and G0W0 levels, in PySCF (5 atoms): 7 s on 4 vCPUs (AMD EPYC)."]}